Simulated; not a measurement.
{"formula": "KFe2Al3Si2O10(OH)2", "space_group": "P1", "property": "altermagnetism and spin splitting", "method": {"name": "r²SCAN+U (U = 2.5 eV on Fe)", "program": "dft", "known_error": "Its classing of a given order agreed with a second analysis for all 137 antiferromagnets in our tests, so it is as sure as the calculated order and structure."}, "notes": ["The remaining notes are on the crystal's structure and ground state.", "In our tests on oxides, the gap in r²SCAN with a U missed measured ones by 0.5 eV on average, and was about as often too wide as too narrow.", "r²SCAN+U can choose the wrong magnetic order, or give one to a crystal that really has none."], "values": {"is_altermagnet": false, "largest_spin_moment_within_a_sphere_μB": 3.47}, "structure": {"cell": {"a": 5.332, "b": 5.353, "c": 10.301, "alpha": 95.74, "beta": 94.93, "gamma": 119.83}, "sites": [["K", "1a", 0.0051, -0.0028, 0.0002], ["Fe", "1a", 0.158, 0.832, 0.5018], ["Fe", "1a", 0.4923, 0.5047, 0.4992], ["Al", "1a", 0.2558, 0.5903, 0.7724], ["Al", "1a", 0.7361, 0.4061, 0.228], ["Al", "1a", 0.823, 0.1773, 0.4996], ["H", "1a", 0.0543, 0.0889, 0.3055], ["H", "1a", 0.8942, 0.9546, 0.6938], ["Si", "1a", 0.4108, 0.7529, 0.2268], ["Si", "1a", 0.5986, 0.2601, 0.7741], ["O", "1a", 0.0698, 0.6479, 0.1819], ["O", "1a", 0.0883, 0.1243, 0.4005], ["O", "1a", 0.169, 0.5092, 0.5975], ["O", "1a", 0.3746, 0.9582, 0.822], ["O", "1a", 0.4715, 0.4931, 0.1787], ["O", "1a", 0.4902, 0.838, 0.3911], ["O", "1a", 0.528, 0.5131, 0.8213], ["O", "1a", 0.5607, 0.2033, 0.6097], ["O", "1a", 0.6199, 0.0426, 0.1659], ["O", "1a", 0.7798, 0.4348, 0.4023], ["O", "1a", 0.858, 0.9103, 0.5989], ["O", "1a", 0.9341, 0.3626, 0.8322]], "relaxed_in": "r²SCAN+U (U = 2.5 eV on Fe)", "starting_structure": "a calculated one from the Materials Project"}, "ground_state": {"method": "r²SCAN+U", "program": "dft", "energy_above_hull_meV_per_atom": 0, "magnetic_order": "antiferromagnetic"}, "notes_on_the_results": {"notes": ["In the calculated order, spins are opposed in all of the Fe1–Fe2 pairs at 3.06 Å and in none at 3.08 Å. An element's sites are numbered as they come in the structure. The real crystal's pattern can be another.", "It isn't an altermagnet, since a translation takes one spin's atoms to the other's, which makes the two spins' bands the same at every k-point. None of the orders that were searched is one."]}}